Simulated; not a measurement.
{"formula": "PbTiO3", "space_group": "R-3c", "property": "electronic permittivity and Born charges", "method": {"name": "HSE06 perturbation theory, with the ions held, on the structure from r²SCAN", "program": "our DFT code", "known_error": "In our tests of HSE06 on 19 crystals without moments, the electronic permittivity was typically 2% from the measured one, and at worst 35% too low."}, "notes": ["The indices and the reflectance, at normal incidence, hold well below the gap and above the vibrations, and the polarisability is by Clausius and Mossotti's relation. A single permittivity is a mean over directions, and the single index and the reflectance follow from the mean electronic permittivity. The principal indices are listed lowest first, and the birefringence is their spread.", "Tensors have x along a and y in the plane of a and b, and a Born tensor is that of the atom at its site's listed position, with a row for each direction of the field.", "The values leave out spin–orbit coupling.", "The remaining notes are on the crystal's structure and ground state.", "A real form can lie above another if it is made at high pressure or temperature. DFT can also misrank two forms, as r²SCAN puts rutile above anatase, and hcp Co above bcc.", "The gap in r²SCAN is typically 20 to 30% too narrow, by our tests."], "caution": "Some of these results are doubtful; see the notes after them.", "values": {"electronic_permittivity": 6.83, "refractive_index": 2.61, "principal_refractive_indices": [2.609, 2.614, 2.614], "birefringence": 0.006, "reflectance_below_the_gap": 0.199, "electronic_polarisability_Å3_per_formula_unit": 9.6, "electronic_permittivity_tensor": [[6.84, 0, 0], [0, 6.84, 0], [0, 0, 6.8]], "born_charges_e": [{"site": "Pb", "mean": 3.82, "tensor": [[3.83, 0, 0], [0, 3.83, 0], [0, 0, 3.8]]}, {"site": "Ti", "mean": 6.86, "tensor": [[6.87, -0.02, 0], [0.02, 6.87, 0], [0, 0, 6.84]]}, {"site": "O", "mean": -3.56, "tensor": [[-2.56, 0, 0], [0, -4.58, -1.45], [0, -1.45, -3.54]]}]}, "measured": ["Measured on PbTiO3 (P4mm): electronic permittivity 7 (300 K).", "Measured on PbTiO3 (P4mm): refractive index 2.6977 (at 589 nm)."], "structure": {"cell": {"a": 5.567, "c": 13.618}, "sites": [["Pb", "6a", 0, 0, 0.25], ["Ti", "6b", 0, 0, 0], ["O", "18e", 0.4816, 0, 0.25]], "relaxed_in": "r²SCAN", "starting_structure": "a calculated one from the Open Quantum Materials Database"}, "ground_state": {"method": "r²SCAN", "program": "our DFT code", "energy_above_hull_meV_per_atom": 29, "magnetic_order": "none"}, "repeats": [{"of": "the electrons' response", "report": ["Electronic permittivity: no result. By our estimate, VASP's finite fields in HSE06 would take longer for this cell and gap than we allow."]}], "notes_on_the_results": {"notes": ["The structure's stability wasn't tested in HSE06. In r²SCAN a vibration at Γ is imaginary, at 172i cm⁻¹.", "The remaining notes are on the crystal's structure and ground state.", "The crystal lies 29 meV per atom above another structure of this formula, a measured one (COD 2107521) in space group P4mm."]}, "run_times": {"this_property": ["Our DFT code, HSE06 single point (10 atoms, 50 k-points): 16 s on 16 vCPUs (Intel Xeon).", "Our DFT code, HSE06 DFPT permittivity and Born charges with their ground state (10 atoms, 50 k-points, further k-points of its own for the field's response): 28 s on 16 vCPUs (AMD EPYC).", "Together these used 12 vCPU-minutes."]}}